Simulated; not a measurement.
{"material": "In(101) on MoSi₂(001) (molybdenum disilicide structure)", "family": "metal films on silicides and a germanide", "design": {"metal": "In(101)", "substrate": "MoSi2(001)"}, "interface": "In(101) on MoSi₂(001) (molybdenum disilicide structure)", "metal_structure": "body-centred tetragonal", "model": "A clean film on a clean face, at 0 K. It is strained to a common cell with at least six of its atoms to a layer, and never to a smaller one or a multiple of that, even where the two lattices match, so it usually meets the face at many different sites. The work of adhesion is the work to part them, or twice the metal's surface energy if that is less. The contact angle follows from it by the Young–Dupré equation.", "method": "r²SCAN+rVV10 with PAW at 450 eV, in the DFT code. The learned potential PET-MAD searched for the face's reconstruction and the film's placing, and DFT relaxed the lowest that it found, with the ceramic's lower half held and the film's outer layers rigid. There is no dipole correction. Each material's crystal and surface energy, and an insulator's band edges, were calculated once beforehand, and aren't among this design's timed runs.", "check_against_measurements": {"summary": "No measurement of wetting was found for these crystals, so the values are unchecked. On insulating oxides and halides, the same method's changes were 0.73 J/m² off, against 0.84 for predicting none.", "properties": {}}, "work_of_adhesion_J_per_m2": 1.03, "work_to_part_J_per_m2": 1.69, "work_to_part_before_sides_relax_J_per_m2": 1.83, "work_to_part_by_PET_MAD_J_per_m2": 1.04, "given_back_as_sides_relax_J_per_m2": {"film": 0.12, "ceramic": 0.03}, "contact_angle_degrees": 0, "metal_surface_energy_J_per_m2": 0.52, "ceramic_surface_energy_mean_of_both_faces_J_per_m2": 2.74, "first_layer_above_highest_ceramic_atom_angstrom": 2.32, "first_layer_to_nearest_ceramic_atom": {"In–Si": {"least_angstrom": 2.68, "mean_angstrom": 2.75, "film_atoms": 9, "film_atoms_near_the_least": 9, "near_means_within_angstrom": 0.35}, "In–Mo": {"least_angstrom": 3.08, "mean_angstrom": 3.81, "film_atoms": 9, "film_atoms_near_the_least": 2, "near_means_within_angstrom": 0.35}}, "in_the_top_angstrom_of_a_cell_of_the_bare_face": "1 Si", "area_angstrom2": 81.8, "film_principal_strains": [0.0243, -0.0664], "angle_as_laid_between_film_shortest_in_plane_bond_and_face_shortest_repeat_degrees": 45.0, "k_mesh": [3, 3, 1], "crystals": ["MoSi₂ is indexed in I4/mmm, with a = 3.197 Å, c = 7.811 Å, as DFT relaxed it. It started from the Crystallography Open Database's entry 1010282, which PET-MAD relaxed first."], "structure_relaxed_by_PET_MAD": {"cell_angstrom": [[-6.393, 6.393, 0.0], [-3.197, -9.59, 0.0], [0.0, 0.0, 32.194]], "elements": ["Si", "Si", "Si", "Si", "Si", "Si", "Si", "Si", "Mo", "Mo", "Mo", "Mo", "Mo", "Mo", "Mo", "Mo", "Si", "Si", "Si", "Si", "Si", "Si", "Si", "Si", "Si", "Si", "Si", "Si", "Si", "Si", "Si", "Si", "Mo", "Mo", "Mo", "Mo", "Mo", "Mo", "Mo", "Mo", "Si", "Si", "Si", "Si", "Si", "Si", "Si", "Si", "Si", "Si", "Si", "Si", "Si", "Si", "Si", "Si", "Mo", "Mo", "Mo", "Mo", "Mo", "Mo", "Mo", "Mo", "Si", "Si", "Si", "Si", "Si", "Si", "Si", "Si", "In", "In", "In", "In", "In", "In", "In", "In", "In", "In", "In", "In", "In", "In", "In", "In", "In", "In", "In", "In", "In", "In", "In", "In", "In", "In", "In", "In", "In", "In", "In", "In", "In", "In", "In", "In"], "positions_angstrom": [[-4.795, -1.598, 5.5], [-4.795, 1.599, 5.5], [-7.992, -4.795, 5.5], [-1.598, -4.795, 5.5], [-1.598, -1.598, 5.5], [-4.795, -7.992, 5.5], [-4.795, -4.795, 5.5], [-7.992, -1.598, 5.5], [-6.393, -3.196, 6.724], [-6.393, 0.0, 6.724], [-6.393, 3.197, 6.724], [-3.197, -6.393, 6.724], [-3.197, -3.196, 6.724], [-3.197, 0.0, 6.724], [-6.393, -6.393, 6.724], [-3.197, -9.59, 6.724], [-4.795, -1.598, 8.0], [-4.795, 1.599, 8.0], [-7.992, -4.795, 8.0], [-7.992, 1.599, 8.0], [-1.598, -1.598, 8.0], [-4.795, -7.992, 8.0], [-4.795, -4.795, 8.0], [-7.992, -1.598, 8.0], [-6.393, -3.196, 9.302], [-6.393, 0.0, 9.302], [-6.393, 3.197, 9.302], [-3.196, -6.393, 9.302], [-3.196, -3.196, 9.302], [-3.196, 0.0, 9.302], [-6.393, -6.393, 9.302], [-9.59, -3.196, 9.302], [-4.795, -1.598, 10.603], [-4.795, 1.598, 10.603], [-4.795, 4.795, 10.603], [-1.598, -4.795, 10.603], [-1.598, -1.598, 10.603], [-1.598, 1.598, 10.603], [-4.795, -4.795, 10.603], [-7.992, -1.598, 10.603], [-6.394, -3.197, 11.887], [-6.394, -0.0, 11.884], [-6.393, 3.197, 11.885], [-3.199, -6.393, 11.889], [-3.197, -3.196, 11.887], [-3.197, 0.001, 11.891], [-6.393, -6.394, 11.89], [-9.592, -3.194, 11.888], [-4.795, -1.6, 13.184], [-4.79, 1.599, 13.195], [-7.987, -4.796, 13.194], [-7.992, 1.596, 13.188], [-1.599, -1.596, 13.185], [-4.799, -7.987, 13.211], [-4.796, -4.802, 13.205], [-8.0, -1.598, 13.193], [-6.398, -3.199, 14.453], [-6.399, -0.009, 14.431], [-6.386, 3.205, 14.438], [-3.197, -6.389, 14.511], [-3.193, -3.194, 14.448], [-3.205, -0.008, 14.459], [-6.398, -6.398, 14.523], [-9.594, -3.194, 14.458], [-4.806, -1.624, 15.717], [-4.837, 1.572, 15.736], [-8.021, -4.763, 15.747], [-7.949, 1.64, 15.721], [-1.588, -1.604, 15.719], [-4.777, -8.029, 15.755], [-4.811, -4.759, 15.751], [-7.976, -1.616, 15.743], [-4.797, -3.587, 18.314], [-4.228, -0.253, 18.078], [-6.492, -6.461, 17.638], [-3.045, -6.144, 17.608], [-1.919, -2.309, 18.341], [-4.485, -8.802, 18.417], [-7.119, -1.602, 18.382], [-6.496, 1.737, 18.166], [-8.518, -4.347, 18.449], [-4.615, -0.662, 21.238], [-3.547, 2.479, 20.708], [-5.678, -4.08, 21.288], [-2.61, -2.915, 21.228], [-1.442, 0.373, 21.409], [-3.502, -6.146, 20.662], [-6.837, 1.352, 21.236], [-5.75, 4.486, 21.313], [-7.803, -1.873, 21.326], [-5.991, -2.109, 23.995], [-4.925, 1.087, 23.995], [-7.057, -5.306, 23.995], [-3.86, -4.24, 23.995], [-2.794, -1.044, 23.995], [-4.925, -7.437, 23.995], [-8.122, 0.022, 23.995], [-7.057, 3.218, 23.995], [-9.188, -3.175, 23.995], [-4.077, -2.327, 26.694], [-3.011, 0.87, 26.694], [-5.143, -5.523, 26.694], [-1.946, -4.458, 26.694], [-0.88, -1.261, 26.694], [-3.011, -7.654, 26.694], [-6.208, -0.195, 26.694], [-5.143, 3.001, 26.694], [-7.274, -3.392, 26.694]]}, "structure_relaxed_by_DFT": {"cell_angstrom": [[-6.393, 6.393, 0.0], [-3.197, -9.59, 0.0], [0.0, 0.0, 32.194]], "elements": ["Si", "Si", "Si", "Si", "Si", "Si", "Si", "Si", "Mo", "Mo", "Mo", "Mo", "Mo", "Mo", "Mo", "Mo", "Si", "Si", "Si", "Si", "Si", "Si", "Si", "Si", "Si", "Si", "Si", "Si", "Si", "Si", "Si", "Si", "Mo", "Mo", "Mo", "Mo", "Mo", "Mo", "Mo", "Mo", "Si", "Si", "Si", "Si", "Si", "Si", "Si", "Si", "Si", "Si", "Si", "Si", "Si", "Si", "Si", "Si", "Mo", "Mo", "Mo", "Mo", "Mo", "Mo", "Mo", "Mo", "Si", "Si", "Si", "Si", "Si", "Si", "Si", "Si", "In", "In", "In", "In", "In", "In", "In", "In", "In", "In", "In", "In", "In", "In", "In", "In", "In", "In", "In", "In", "In", "In", "In", "In", "In", "In", "In", "In", "In", "In", "In", "In", "In", "In", "In", "In"], "positions_angstrom": [[-4.795, -1.598, 5.5], [-4.795, 1.599, 5.5], [-7.992, -4.795, 5.5], [-1.598, -4.795, 5.5], [-1.598, -1.598, 5.5], [-4.795, -7.992, 5.5], [-4.795, -4.795, 5.5], [-7.992, -1.598, 5.5], [-6.393, -3.196, 6.724], [-6.393, 0.0, 6.724], [-6.393, 3.197, 6.724], [-3.197, -6.393, 6.724], [-3.197, -3.196, 6.724], [-3.197, 0.0, 6.724], [-6.393, -6.393, 6.724], [-3.197, -9.59, 6.724], [-4.795, -1.598, 8.0], [-4.795, 1.599, 8.0], [-7.992, -4.795, 8.0], [-7.992, 1.599, 8.0], [-1.598, -1.598, 8.0], [-4.795, -7.992, 8.0], [-4.795, -4.795, 8.0], [-7.992, -1.598, 8.0], [-6.393, -3.196, 9.302], [-6.393, 0.0, 9.302], [-6.393, 3.197, 9.302], [-3.196, -6.393, 9.302], [-3.196, -3.196, 9.302], [-3.196, 0.0, 9.302], [-6.393, -6.393, 9.302], [-9.59, -3.196, 9.302], [-4.795, -1.598, 10.603], [-4.795, 1.598, 10.603], [-4.795, 4.795, 10.603], [-1.598, -4.795, 10.603], [-1.598, -1.598, 10.603], [-1.598, 1.598, 10.603], [-4.795, -4.795, 10.603], [-7.992, -1.598, 10.603], [-6.394, -3.198, 11.897], [-6.396, -0.002, 11.892], [-6.394, 3.198, 11.892], [-3.202, -6.395, 11.9], [-3.199, -3.199, 11.896], [-3.198, 0.0, 11.901], [-6.393, -6.394, 11.9], [-9.593, -3.197, 11.901], [-4.796, -1.598, 13.203], [-4.795, 1.598, 13.209], [-7.996, -4.795, 13.213], [-7.995, 1.592, 13.202], [-1.607, -1.599, 13.207], [-4.801, -7.994, 13.232], [-4.8, -4.799, 13.225], [-7.999, -1.598, 13.216], [-6.392, -3.201, 14.481], [-6.401, -0.002, 14.456], [-6.392, 3.195, 14.457], [-3.2, -6.378, 14.565], [-3.191, -3.2, 14.477], [-3.221, -0.011, 14.509], [-6.402, -6.407, 14.575], [-9.602, -3.196, 14.496], [-4.812, -1.625, 15.722], [-4.848, 1.591, 15.741], [-8.026, -4.784, 15.748], [-7.949, 1.62, 15.722], [-1.603, -1.627, 15.73], [-4.775, -8.012, 15.772], [-4.824, -4.763, 15.771], [-7.976, -1.602, 15.753], [-4.879, -3.623, 18.272], [-4.158, -0.346, 17.997], [-6.535, -6.48, 17.651], [-3.058, -6.157, 17.642], [-1.994, -2.544, 18.216], [-4.536, -8.903, 18.314], [-7.086, -1.598, 18.329], [-6.425, 1.642, 18.103], [-8.632, -4.347, 18.336], [-4.571, -0.658, 21.054], [-3.567, 2.531, 20.715], [-5.58, -4.069, 21.182], [-2.496, -2.828, 21.168], [-1.425, 0.438, 21.249], [-3.406, -6.122, 20.74], [-6.743, 1.446, 21.101], [-5.664, 4.637, 21.22], [-7.696, -1.83, 21.21], [-5.949, -2.082, 23.797], [-4.883, 1.115, 23.797], [-7.014, -5.278, 23.797], [-3.818, -4.213, 23.797], [-2.752, -1.016, 23.797], [-4.883, -7.409, 23.797], [-8.08, 0.05, 23.797], [-7.014, 3.246, 23.797], [-9.146, -3.147, 23.797], [-4.035, -2.299, 26.496], [-2.969, 0.898, 26.496], [-5.1, -5.495, 26.496], [-1.904, -4.43, 26.496], [-0.838, -1.233, 26.496], [-2.969, -7.626, 26.496], [-6.166, -0.168, 26.496], [-5.1, 3.029, 26.496], [-7.232, -3.364, 26.496]]}, "work_of_adhesion_is_capped": "The calculated work to part is larger than the metal's own work of cohesion, so the work of adhesion is the latter. The work to part is the interface's, and a margin of under about 0.1 J/m² doesn't settle which would break first.", "run_times": ["search of a film's placings with PET-MAD (108 atoms): 74 s on 16 vCPUs (AMD EPYC).", "r²SCAN+rVV10 relaxation of a slab, 5 runs (36 to 108 atoms): 38 to 421 s each on 16 vCPUs (AMD EPYC, Intel Xeon)."]}